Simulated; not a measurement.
{"formula": "Li2Cu2ZrS4", "space_group": "C2/m", "property": "refractive index and optical absorption", "method": {"name": "r²SCAN by independent particles, moved to HSE06's gap, without excitons, local fields, phonons or spin–orbit coupling", "program": "dft", "known_error": "In our tests on 54 crystals with direct gaps over 1.2 eV, it missed the refractive index measured below the gap by 3% on average, while Abbe numbers were about a quarter too high, and absorption near the edge was often only half the measured."}, "notes": ["The onsets share the error of HSE06's gap. In our tests on nine compounds of Cu with an early transition metal, HSE06 was usually too wide, by 0.3 eV on average, and in two such oxides of Ag it was within 0.25.", "The remaining notes are on the crystal's structure and ground state.", "r²SCAN puts Cu's and Ag's filled d levels too high, so such a compound's gap is typically 0.6 to 1.1 eV too narrow, and can close."], "caution": "Some of these results are doubtful; see the notes after them.", "structure": {"cell": {"a": 13.729, "b": 3.664, "c": 7.046, "beta": 119.86}, "sites": [["Li", "4i", 0.1546, 0, 0.5324], ["Cu", "4i", 0.3231, 0, 0.0232], ["Zr", "2a", 0, 0, 0], ["S", "4i", 0.22, 0, 0.2171], ["S", "4i", 0.4907, 0, 0.7345]], "relaxed_in": "r²SCAN", "starting_structure": "a calculated one, made by putting other elements into a structure from the Materials Project or the Crystallography Open Database and relaxing it with the learned potential PET-OMat"}, "values": {"refractive_index_at_long_wavelengths": 2.8, "electronic_permittivity": 7.82, "refractive_index_at_589_nm": 3.18, "refractive_index_at_589_nm_by_polarisation": {"nearly perpendicular to the ab plane": 2.81, "along b": 3.11, "at 6° from a": 3.58}, "birefringence_at_long_wavelengths": 0.37, "birefringence_at_589_nm": 0.772, "abbe_number": null, "onset_of_direct_absorption_at_1_per_μm_eV": 1.46, "onset_above_band_gap_eV": 0.5, "onset_of_direct_absorption_at_10_per_μm_eV": 2.51, "direct_absorption_at_589_nm_per_μm": 4.5, "efficiency_of_an_ideal_solar_cell_0.5_μm_thick_by_direct_absorption_percent": 20.4}, "ground_state": {"method": "r²SCAN", "program": "dft", "energy_above_hull_meV_per_atom": 21, "magnetic_order": "none"}, "notes_on_the_results": {"notes": ["Every transition is moved up by 0.64 eV, which makes the least direct gap 0.96 eV, as in HSE06. That is also its band gap.", "The transition across r²SCAN's least direct gap, at Γ, is forbidden or nearly so: its Kane energy 2|p|²/m is under 0.01 eV. The first transition at that point whose mean Kane energy is 1 eV or more lies 1.95 eV higher.", "Direct absorption that is under 1 per μm, but can still matter in a thick piece, begins at the least direct gap of 0.96 eV.", "Some polarisation reaches 1 per μm at 1.27 eV, and at 1.82 eV all of them do, a spread of 0.54 eV. The first polarisation lies along b and the last at 24° from a, 90° apart.", "Up to 8 eV, the mean ε₂, smoothed by 0.1 eV, has peaks of 10 at 2.9 eV and 8.1 at 6.1 eV.", "Light of 589 nm lies above the direct gap, so the index there is the real part of a complex one, which we haven't tested and which can change fast with the wavelength. The mean index rises by 0.6883 from 656 to 486 nm, for an Abbe number of 3.2, which doesn't count, since the crystal absorbs at or near those wavelengths.", "Sunlight (AM1.5G) offers 50.4 mA/cm² above the band gap of 0.96 eV, of which a film 500 nm thick on a mirror, with no reflection at its front, absorbs 33.5. With only the radiative loss of a perfect absorber with that gap, a film's efficiency would be 20.4%. That is as uncertain as the absorption near the edge.", "The shift exceeds the gap that it corrects, so the strength of the absorption near the edge is uncertain."]}, "run_times": {"this_property": ["HSE06 single point with band energies (9 atoms, 108 k-points, bands at 3 k-points): 34 s on 16 vCPUs (Intel Xeon).", "HSE06 single point (9 atoms, 108 k-points): 21 s on 16 vCPUs (Intel Xeon).", "r²SCAN single point with independent-particle optics (9 atoms, 225 k-points, 77 bands, k·p interpolation between the k-points): 46 s on 4 vCPUs (Intel Xeon).", "r²SCAN single point with independent-particle optics (9 atoms, 225 k-points, 1 k-point for the optics, 17 empty bands): 35 s on 4 vCPUs (Intel Xeon).", "Together these used 20 vCPU-minutes."]}}